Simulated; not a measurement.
{"material": "amorphous Be₂Y₂O₅ on monolayer MoS₂", "family": "amorphous insulators on monolayer channels", "design": {"channel": "MoS2", "host": "Be", "guest": "Y", "share": 0.5, "nitrogen": 0}, "what": "one periodic stack of amorphous Be₂Y₂O₅ and monolayer MoS₂, with two interfaces", "formula": "Be28Mo12Y28H8O74S24", "method": "A stack is periodic, with one perfect trigonal prismatic sheet of 12 formula units between the two faces of a film of the insulator. The film was melted and quenched alone by the learned potential PET-MAD, with every mass set to 25 u, and four hydrogens on each face, which extra anions balance (two H₂O in an oxide). Restraints kept it within 21 Å, the anions apart, and each hydrogen on an anion near its face. That potential, with D3's dispersion, laid the sheet on the film and set the stack's height. Then r²SCAN+rVV10 relaxed its atoms for up to about eight steps at Γ, and r²SCAN at one other k-point lined up the sheet and the film's middle by the potentials at their atoms. The insulator's edges are medians over 6 cells of the glass alone, which PET-MAD quenched and r²SCAN relaxed. They are from PBE0 with 1/ε∞ of exact exchange, in one snapshot of PET-MAD's zero-point and 300 K vibrations. The sheet is cut from the 2H crystal, as r²SCAN+rVV10 relaxes that. Its edges are the free sheet's in HSE06, each moved as spin–orbit coupling moves r²SCAN's. The code is our DFT code, but for the crystal, the spin–orbit shifts and the glass's ε∞, which are VASP's.", "check_against_measurements": {"summary": "This method failed its check, against 20 barriers for holes by photoemission on MoS₂ and WS₂ of one or more layers. A change of insulator was 1.31 eV off (root mean square), where 0.5 was allowed and predicting no change gives 1.28. The values were 1.0 eV off, and the worst, one each of TiO₂ and ZnO, 2.5 eV. Three changes of channel on silica were 0.95 eV off, against 0.57. Six conduction edges by internal photoemission were from 0.4 eV too low to 1.4 eV too high. These figures are from before hydrogen was tethered to the anions in the melt. The channel's gap, which the barrier for electrons subtracts, is unchecked, as are the density, the permittivity and the bonds.", "properties": {}}, "caveats": ["The barriers rest on the dipoles of the film's faces, which the potential and the assumed amount of hydrogen set, and the standard errors leave that out. The potential feels no long-range field, and nothing keeps a film unpolarised. So a stack's barriers are for the film's middle, between faces whose own can differ by 2 eV. An insulator that is grown on a sheet may meet it quite differently, and its screening of the sheet's gap isn't included.", "A stack has a gap if r²SCAN gives it over 0.3 eV at its one k-point. The others are averaged in, and the mean is unsound if they are the majority.", "By our own rule, a cell is partly crystallised if its cations' strongest Bragg peak is over half a perfect crystal's. Glassy ones have 0.15 to 0.4 of it, and some lie between.", "The hybrid's gaps of these glasses can miss those of real films by about 2 eV either way. Silica's is 9.9 eV against a measured 8.9 (Afanas'ev and Stesmans, 2000).", "The quick quench leaves defects in some films, such as molecules of water, or silicon with under four anions."], "this_stack": {"electron_barrier_ev": 3.424, "hole_barrier_ev": 1.066, "r2scan_gap_at_one_k_point_ev": 1.69}, "mean_of_all_stacks": {"electron_barrier_ev": 3.747, "hole_barrier_ev": 0.743, "percent_with_a_gap": 100.0}, "partly_crystallised": false, "strongest_bragg_peak_of_the_cations": 0.161, "closest_pair_across_without_hydrogen": {"atoms": "S–O", "angstrom": 2.88}, "hydrogens_on_no_anion": 0, "oxygens_with_two_or_more_hydrogens": 0, "quench_ps": 15.6, "structure_from_learned_potential": {"lattice_angstrom": [[11.0, 0.0, 0.0], [-5.5, 9.526, 0.0], [0.0, 0.0, 24.271]], "sites_fractional": [["Mo", 0.1521, 0.6496, 0.0541], ["S", 0.819, 0.3152, 0.9895], ["S", 0.8188, 0.316, 0.1178], ["Mo", 0.319, 0.9826, 0.053], ["S", 0.9864, 0.6487, 0.9894], ["S", 0.9846, 0.6491, 0.1169], ["Mo", 0.1502, 0.1465, 0.052], ["S", 0.8189, 0.8158, 0.9895], ["S", 0.8207, 0.8174, 0.1164], ["Mo", 0.3178, 0.482, 0.0537], ["S", 0.9847, 0.1494, 0.9889], ["S", 0.9866, 0.1491, 0.1173], ["Mo", 0.4855, 0.8158, 0.0542], ["S", 0.1507, 0.4826, 0.9909], ["S", 0.1513, 0.4818, 0.118], ["Mo", 0.4871, 0.3153, 0.052], ["S", 0.1527, 0.9809, 0.9883], ["S", 0.1526, 0.9831, 0.1169], ["Mo", 0.6521, 0.6481, 0.0535], ["S", 0.3185, 0.3162, 0.9884], ["S", 0.318, 0.3124, 0.1144], ["Mo", 0.8195, 0.9837, 0.0532], ["S", 0.4842, 0.6485, 0.9903], ["S", 0.4853, 0.648, 0.1183], ["Mo", 0.6525, 0.1494, 0.0536], ["S", 0.3195, 0.8151, 0.9896], ["S", 0.3187, 0.8173, 0.1179], ["Mo", 0.8187, 0.4818, 0.0532], ["S", 0.4867, 0.1481, 0.9888], ["S", 0.4853, 0.15, 0.117], ["Mo", 0.987, 0.8161, 0.0529], ["S", 0.6536, 0.4833, 0.9887], ["S", 0.6513, 0.481, 0.117], ["Mo", 0.9845, 0.3147, 0.0538], ["S", 0.6514, 0.9821, 0.9898], ["S", 0.6535, 0.9838, 0.1178], ["Be", 0.9125, 0.0386, 0.4674], ["Be", 0.0223, 0.2138, 0.2887], ["O", 0.1799, 0.4458, 0.6494], ["O", 0.5707, 0.754, 0.3478], ["O", 0.3537, 0.3721, 0.2371], ["O", 0.707, 0.6962, 0.2377], ["Y", 0.2291, 0.6772, 0.656], ["O", 0.5896, 0.7698, 0.8819], ["Be", 0.805, 0.0114, 0.6679], ["Be", 0.4327, 0.9579, 0.3469], ["Y", 0.9684, 0.3494, 0.6966], ["O", 0.5396, 0.9448, 0.3052], ["O", 0.7833, 0.3691, 0.314], ["Be", 0.6012, 0.2322, 0.4719], ["O", 0.242, 0.9748, 0.5303], ["O", 0.1541, 0.1348, 0.579], ["O", 0.2004, 0.5053, 0.8626], ["Y", 0.3371, 0.0904, 0.6189], ["O", 0.2175, 0.6942, 0.566], ["O", 0.652, 0.6135, 0.5078], ["Y", 0.4526, 0.2721, 0.7724], ["O", 0.7613, 0.884, 0.4449], ["O", 0.1797, 0.1085, 0.8046], ["Y", 0.0558, 0.7706, 0.5632], ["O", 0.4735, 0.0009, 0.5956], ["O", 0.8041, 0.8766, 0.6932], ["O", 0.2777, 0.7886, 0.8384], ["O", 0.276, 0.1811, 0.4757], ["O", 0.9148, 0.4692, 0.4088], ["Y", 0.4415, 0.3991, 0.5127], ["Y", 0.5784, 0.3167, 0.3553], ["O", 0.9987, 0.6812, 0.2498], ["O", 0.4546, 0.7906, 0.6658], ["O", 0.5219, 0.6835, 0.7544], ["Be", 0.0755, 0.6728, 0.3011], ["Y", 0.8326, 0.6799, 0.3084], ["Y", 0.0829, 0.2974, 0.5785], ["Be", 0.1906, 0.5023, 0.3076], ["O", 0.9592, 0.1208, 0.6493], ["Y", 0.3347, 0.4768, 0.7221], ["Y", 0.8093, 0.5265, 0.4755], ["Y", 0.6107, 0.1104, 0.7327], ["Y", 0.9949, 0.8591, 0.4157], ["Y", 0.1469, 0.6452, 0.4114], ["O", 0.9309, 0.3963, 0.791], ["O", 0.6098, 0.5225, 0.3299], ["Be", 0.8495, 0.7932, 0.6544], ["O", 0.8886, 0.319, 0.6062], ["O", 0.0965, 0.1276, 0.2734], ["O", 0.4846, 0.1906, 0.6879], ["O", 0.8098, 0.6444, 0.6739], ["O", 0.0367, 0.448, 0.5231], ["O", 0.3849, 0.422, 0.8082], ["Be", 0.0431, 0.0416, 0.6269], ["Be", 0.9247, 0.4407, 0.565], ["Y", 0.4982, 0.5809, 0.2735], ["O", 0.4774, 0.0821, 0.4777], ["Be", 0.201, 0.5685, 0.5276], ["O", 0.7333, 0.1678, 0.3845], ["O", 0.877, 0.1172, 0.5174], ["Y", 0.9164, 0.2878, 0.448], ["Y", 0.181, 0.2967, 0.8405], ["O", 0.8696, 0.1667, 0.2985], ["O", 0.354, 0.8144, 0.374], ["O", 0.1446, 0.4292, 0.4233], ["Be", 0.8777, 0.5619, 0.7083], ["O", 0.4241, 0.0893, 0.3443], ["Be", 0.431, 0.7596, 0.3338], ["O", 0.0722, 0.5357, 0.3202], ["Be", 0.2845, 0.5082, 0.4611], ["Be", 0.2152, 0.9933, 0.789], ["Y", 0.2048, 0.2705, 0.3993], ["O", 0.4901, 0.2988, 0.5791], ["O", 0.4946, 0.8999, 0.7719], ["O", 0.1295, 0.0341, 0.6802], ["Y", 0.6365, 0.4095, 0.6473], ["Y", 0.7601, 0.8365, 0.5344], ["O", 0.2718, 0.4531, 0.5283], ["Y", 0.6077, 0.6475, 0.4147], ["Y", 0.412, 0.6885, 0.8326], ["O", 0.8638, 0.8777, 0.8029], ["O", 0.8431, 0.5739, 0.7742], ["O", 0.9378, 0.1783, 0.8477], ["O", 0.3476, 0.269, 0.3326], ["O", 0.1526, 0.036, 0.3646], ["O", 0.9235, 0.8675, 0.601], ["O", 0.0289, 0.5847, 0.6996], ["O", 0.5973, 0.882, 0.559], ["Y", 0.4008, 0.8688, 0.52], ["O", 0.8309, 0.147, 0.748], ["O", 0.7786, 0.3831, 0.7016], ["O", 0.18, 0.8515, 0.6438], ["O", 0.6442, 0.2811, 0.7933], ["O", 0.6834, 0.035, 0.6529], ["O", 0.972, 0.1298, 0.4141], ["Be", 0.1506, 0.0682, 0.5204], ["O", 0.8045, 0.6567, 0.4039], ["Be", 0.9193, 0.4581, 0.3464], ["O", 0.3954, 0.4736, 0.4326], ["Y", 0.7121, 0.1324, 0.5673], ["Be", 0.3421, 0.0864, 0.4881], ["O", 0.0513, 0.7436, 0.3494], ["O", 0.2758, 0.6378, 0.7462], ["O", 0.1233, 0.303, 0.754], ["Be", 0.3786, 0.9135, 0.8035], ["O", 0.8757, 0.55, 0.5651], ["O", 0.1592, 0.3501, 0.3099], ["O", 0.3033, 0.6605, 0.4747], ["Be", 0.7903, 0.2314, 0.3267], ["Be", 0.541, 0.9112, 0.6252], ["O", 0.1194, 0.8553, 0.7565], ["O", 0.0392, 0.7222, 0.4713], ["O", 0.8971, 0.8958, 0.3309], ["O", 0.7432, 0.2893, 0.5017], ["Be", 0.3014, 0.1126, 0.3432], ["Y", 0.0002, 0.0636, 0.7457], ["O", 0.5856, 0.3534, 0.4446], ["Be", 0.4638, 0.7772, 0.7294], ["Be", 0.8925, 0.2433, 0.8], ["Be", 0.047, 0.0131, 0.3169], ["O", 0.335, 0.6286, 0.296], ["Be", 0.7905, 0.4064, 0.7755], ["Be", 0.2467, 0.2738, 0.2833], ["O", 0.374, 0.0463, 0.7904], ["O", 0.5234, 0.4542, 0.7082], ["Y", 0.0905, 0.6406, 0.7887], ["Be", 0.134, 0.8981, 0.6957], ["Y", 0.7171, 0.6844, 0.7528], ["O", 0.9989, 0.9679, 0.4943], ["Y", 0.7549, 0.9814, 0.3589], ["H", 0.7486, 0.7529, 0.2054], ["H", 0.3313, 0.3448, 0.199], ["H", 0.9867, 0.6304, 0.2162], ["H", 0.548, 0.9825, 0.2689], ["H", 0.8727, 0.0798, 0.8536], ["H", 0.9175, 0.8651, 0.8312], ["H", 0.1592, 0.5182, 0.8955], ["H", 0.6837, 0.8129, 0.8952]]}, "structure_after_r2scan": {"lattice_angstrom": [[11.0, 0.0, 0.0], [-5.5, 9.526, 0.0], [0.0, 0.0, 24.271]], "sites_fractional": [["Mo", 0.0755, 0.5745, 0.043], ["S", 0.7418, 0.2409, 0.9779], ["S", 0.7413, 0.2406, 0.1069], ["Mo", 0.2419, 0.9082, 0.0421], ["S", 0.909, 0.5749, 0.9784], ["S", 0.9083, 0.5738, 0.1072], ["Mo", 0.074, 0.0737, 0.0416], ["S", 0.7437, 0.7415, 0.9782], ["S", 0.7416, 0.741, 0.1068], ["Mo", 0.2422, 0.4085, 0.0418], ["S", 0.9063, 0.073, 0.9778], ["S", 0.9084, 0.0734, 0.1067], ["Mo", 0.4087, 0.7416, 0.0421], ["S", 0.073, 0.4066, 0.9788], ["S", 0.0757, 0.407, 0.1069], ["Mo", 0.4089, 0.2415, 0.0413], ["S", 0.0743, 0.9068, 0.9777], ["S", 0.076, 0.9093, 0.1067], ["Mo", 0.5761, 0.5746, 0.042], ["S", 0.241, 0.2415, 0.9767], ["S", 0.2413, 0.2402, 0.1052], ["Mo", 0.7412, 0.9071, 0.0423], ["S", 0.4104, 0.5756, 0.9777], ["S", 0.4089, 0.5747, 0.1062], ["Mo", 0.5749, 0.0744, 0.0423], ["S", 0.241, 0.7407, 0.9781], ["S", 0.2426, 0.7422, 0.1068], ["Mo", 0.7418, 0.4074, 0.0424], ["S", 0.4086, 0.0739, 0.9774], ["S", 0.4084, 0.0755, 0.1063], ["Mo", 0.9091, 0.7414, 0.0431], ["S", 0.5767, 0.4085, 0.9774], ["S", 0.5744, 0.4071, 0.1064], ["Mo", 0.9074, 0.2399, 0.0426], ["S", 0.5753, 0.9082, 0.9777], ["S", 0.5747, 0.9077, 0.1067], ["Be", 0.9293, 0.0585, 0.471], ["Be", 0.0295, 0.2239, 0.2876], ["O", 0.2013, 0.468, 0.6524], ["O", 0.5935, 0.7681, 0.3525], ["O", 0.3492, 0.3854, 0.2295], ["O", 0.6919, 0.6669, 0.2454], ["Y", 0.2494, 0.6979, 0.6594], ["O", 0.6315, 0.7633, 0.8736], ["Be", 0.8258, 0.0357, 0.6751], ["Be", 0.4491, 0.9786, 0.3459], ["Y", 0.9897, 0.3703, 0.7002], ["O", 0.5562, 0.9579, 0.3074], ["O", 0.809, 0.3844, 0.3125], ["Be", 0.6227, 0.2608, 0.4831], ["O", 0.2624, 0.9978, 0.534], ["O", 0.1734, 0.1563, 0.5824], ["O", 0.2239, 0.5255, 0.8666], ["Y", 0.3587, 0.1129, 0.623], ["O", 0.2386, 0.7157, 0.5691], ["O", 0.6698, 0.6355, 0.5132], ["Y", 0.476, 0.2956, 0.7777], ["O", 0.7736, 0.9111, 0.4509], ["O", 0.2146, 0.137, 0.8065], ["Y", 0.0787, 0.7931, 0.567], ["O", 0.495, 0.0243, 0.5992], ["O", 0.8274, 0.9, 0.6994], ["O", 0.305, 0.8066, 0.843], ["O", 0.293, 0.2001, 0.4776], ["O", 0.9261, 0.4882, 0.4089], ["Y", 0.4595, 0.4198, 0.5164], ["Y", 0.622, 0.3271, 0.366], ["O", 0.0035, 0.6959, 0.252], ["O", 0.4746, 0.8123, 0.6686], ["O", 0.545, 0.7026, 0.7539], ["Be", 0.0885, 0.6937, 0.3021], ["Y", 0.8445, 0.6997, 0.3148], ["Y", 0.1021, 0.319, 0.5814], ["Be", 0.2039, 0.5179, 0.3094], ["O", 0.9789, 0.1426, 0.6532], ["Y", 0.3572, 0.4973, 0.7232], ["Y", 0.8355, 0.556, 0.4792], ["Y", 0.6304, 0.1308, 0.738], ["Y", 0.0306, 0.8899, 0.418], ["Y", 0.169, 0.6675, 0.4125], ["O", 0.954, 0.415, 0.796], ["O", 0.6387, 0.5291, 0.3447], ["Be", 0.8707, 0.8157, 0.6599], ["O", 0.9107, 0.3436, 0.6099], ["O", 0.1048, 0.1404, 0.2702], ["O", 0.5063, 0.2119, 0.6925], ["O", 0.8319, 0.667, 0.68], ["O", 0.0545, 0.4715, 0.5241], ["O", 0.4085, 0.451, 0.812], ["Be", 0.0619, 0.0621, 0.6302], ["Be", 0.9393, 0.459, 0.566], ["Y", 0.4927, 0.5475, 0.2909], ["O", 0.5006, 0.1088, 0.4828], ["Be", 0.2189, 0.591, 0.5295], ["O", 0.7489, 0.1916, 0.3855], ["O", 0.9022, 0.1439, 0.5211], ["Y", 0.9362, 0.3104, 0.4513], ["Y", 0.2052, 0.3203, 0.8428], ["O", 0.877, 0.1712, 0.2986], ["O", 0.3745, 0.8364, 0.3749], ["O", 0.1626, 0.4499, 0.4239], ["Be", 0.8994, 0.5834, 0.7137], ["O", 0.446, 0.1158, 0.3439], ["Be", 0.4549, 0.7766, 0.3365], ["O", 0.0915, 0.5598, 0.3211], ["Be", 0.3027, 0.528, 0.4633], ["Be", 0.2463, 0.0179, 0.7924], ["Y", 0.2231, 0.2923, 0.3999], ["O", 0.5097, 0.3224, 0.5836], ["O", 0.5213, 0.9181, 0.7761], ["O", 0.1501, 0.0545, 0.6837], ["Y", 0.6589, 0.4302, 0.652], ["Y", 0.7805, 0.8584, 0.5394], ["O", 0.2876, 0.4718, 0.5297], ["Y", 0.629, 0.6692, 0.4222], ["Y", 0.4368, 0.7, 0.8334], ["O", 0.8953, 0.9, 0.8105], ["O", 0.8679, 0.5955, 0.7799], ["O", 0.9627, 0.195, 0.8506], ["O", 0.3657, 0.3033, 0.3253], ["O", 0.1796, 0.0684, 0.362], ["O", 0.9448, 0.8895, 0.606], ["O", 0.0512, 0.6058, 0.7045], ["O", 0.6184, 0.905, 0.5632], ["Y", 0.4217, 0.891, 0.524], ["O", 0.8531, 0.1653, 0.7517], ["O", 0.8011, 0.4056, 0.7071], ["O", 0.2015, 0.8729, 0.6476], ["O", 0.6674, 0.3032, 0.7986], ["O", 0.7034, 0.0572, 0.658], ["O", 0.9909, 0.1504, 0.4171], ["Be", 0.1688, 0.0888, 0.5238], ["O", 0.8342, 0.6958, 0.4117], ["Be", 0.9399, 0.4763, 0.3466], ["O", 0.413, 0.4923, 0.4345], ["Y", 0.7365, 0.1537, 0.5723], ["Be", 0.3624, 0.109, 0.4917], ["O", 0.0708, 0.7678, 0.3508], ["O", 0.2993, 0.6581, 0.7496], ["O", 0.1464, 0.3237, 0.7565], ["Be", 0.4064, 0.9321, 0.8084], ["O", 0.8976, 0.5746, 0.5683], ["O", 0.1632, 0.3623, 0.3084], ["O", 0.3223, 0.6813, 0.4769], ["Be", 0.8089, 0.2456, 0.3263], ["Be", 0.562, 0.9348, 0.629], ["O", 0.1451, 0.8795, 0.7612], ["O", 0.0689, 0.7476, 0.4735], ["O", 0.9176, 0.9191, 0.3342], ["O", 0.7691, 0.3155, 0.5085], ["Be", 0.3288, 0.1487, 0.3387], ["Y", 0.0256, 0.0855, 0.7495], ["O", 0.6099, 0.3795, 0.4533], ["Be", 0.4879, 0.7984, 0.7317], ["Be", 0.9148, 0.2611, 0.8036], ["Be", 0.0653, 0.0335, 0.3165], ["O", 0.3553, 0.6353, 0.3041], ["Be", 0.8139, 0.4275, 0.7806], ["Be", 0.2486, 0.2869, 0.2776], ["O", 0.4038, 0.0666, 0.795], ["O", 0.546, 0.4727, 0.7133], ["Y", 0.1148, 0.6613, 0.7927], ["Be", 0.1561, 0.9197, 0.6997], ["Y", 0.7397, 0.7055, 0.7596], ["O", 0.0161, 0.9867, 0.4976], ["Y", 0.7712, 0.9968, 0.3641], ["H", 0.7145, 0.708, 0.2093], ["H", 0.3104, 0.3858, 0.1943], ["H", 0.9794, 0.6301, 0.2224], ["H", 0.5779, 0.9931, 0.2704], ["H", 0.9056, 0.0944, 0.8553], ["H", 0.9625, 0.8763, 0.8254], ["H", 0.1715, 0.5426, 0.8942], ["H", 0.7293, 0.8325, 0.868]]}, "definitions": "The barrier for holes is the channel's valence edge less the insulator's, and that for electrons is the insulator's conduction edge less the channel's. By our own rule, the glass's valence edge passes over one filled level for every 20 anions, which in oxides usually puts it 0.2 to 0.7 eV under the highest, and with nitrogen can put it further. Its conduction edge passes over up to as many empty levels that are spread over fewer than ten atoms.", "run_times": ["r²SCAN and HSE06 on the channel in our DFT code, 2 runs (3 to 12 atoms): 8 to 30 s each on 16 vCPUs (AMD EPYC, Intel Xeon).", "melt, quench and vibrations of the glass with PET-MAD, 6 runs (117 atoms): 1,626 to 2,444 s each on 4 vCPUs (AMD EPYC).", "r²SCAN relaxation of the glass in our DFT code, 6 runs (117 atoms): 111 to 686 s each on 16 vCPUs (AMD EPYC, Intel Xeon).", "levels of the glass in our DFT code, once with HSE06 and twice with dielectric-dependent PBE0, 6 runs (117 atoms): 167 to 436 s each on 16 vCPUs (AMD EPYC, Intel Xeon).", "melt and quench of the film with PET-MAD, 16 runs (138 atoms): 2,258 to 4,412 s each on 4 vCPUs (AMD EPYC).", "relaxation of the sheet on the film with PET-MAD and D3, 16 runs (174 atoms): 532 to 714 s each on 4 vCPUs (AMD EPYC).", "r²SCAN+rVV10 relaxation of the stack in our DFT code, 16 runs (174 atoms): 68 to 179 s each on 16 vCPUs (AMD EPYC, Intel Xeon)."]}